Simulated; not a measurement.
{"title": "Ligand exchange on a hydrogen-ended face, on Si(100)-(2×1), with one H on each dimer atom: BBr₃ binds at Si–H and loses Br as HBr", "sort": "ligand exchange on a hydrogen-ended face", "process": "Steps of this sort occur in a precursor's half-cycle of atomic layer deposition. These molecules and this surface are one of many combinations that were calculated for comparison, and need not be a working process.", "equation": "Si–H* + BBr₃ → Si–BBr₂* + HBr", "notation": "A star marks what is bound to the surface.", "surface": "Si(100)-(2×1), with one H on each dimer atom", "molecules": ["BBr₃, boron tribromide", "HBr, hydrogen bromide"], "series": [{"series": "on several surfaces: BBr₃ binds at X–H and loses Br as HBr", "what_changes": "the surface", "here": "Si(100)-(2×1), with one H on each dimer atom"}, {"series": "on Si(100)-(2×1), with one H on each dimer atom: MBr₃ binds at Si–H and loses Br as HBr", "what_changes": "the central atom M", "here": "B"}, {"series": "on Si(100)-(2×1), with one H on each dimer atom: BL₃ binds at Si–H and loses L as HL", "what_changes": "the ligand L", "here": "Br"}], "method": {"slab": "The slab was cut from the bulk crystal, with 7 atomic layers and an H-capped back. The lowest 2 layers and their H are held. The cell has r²SCAN+rVV10's own lattice constants. This is the flat monohydride, whereas a wafer that was last cleaned in HF is rougher and richer in H. For this record DFT relaxed all but the 32 held atoms of the slab's 80 (Si₅₆H₂₄), in a periodic cell of 10.87 by 10.87 Å at 90° (1.18 nm²) that is 25 Å high. Any DFT that went into making the slab beforehand, as for its lattice constants, was done in our DFT code, another plane-wave PAW code.", "dft": "Plane-wave PAW DFT in VASP 6.6.1, with a cutoff of 500 eV, a 2×2 mesh of k-points shifted from Γ by 0.5 and 0.5 of a step, Gaussian smearing of 0.01 eV and a dipole correction. Each gas is one molecule in a box, at the same cutoff. The PAW datasets are VASP's B_GW, Br_GW, H_GW and Si, whose projectors are applied in real space on slabs. Structures were converged on r²SCAN+rVV10's own forces, to 0.03 eV/Å unless a doubt says otherwise, by our optimiser, in which a learned potential only chooses the next point. Each energy is then a single point from a fresh start, with its total moment held at a whole number. Where a closed shell on a slab had orbitals that polarise easily, or a narrow gap, a start with opposed moments was tried too, and a triplet if that won, if the gap was narrow or, in r²SCAN+rVV10, if one atom had filled and empty levels close together. A molecule with a small gap was tried at other total moments. Other methods began from r²SCAN+rVV10's moments, and on a slab kept an open shell's total. The lowest state is given, and that search can miss a lower one. The values in HSE06-D3(BJ), rev-vdW-DF2 and RPBE are such single points on r²SCAN+rVV10's structures, and not those methods' own minima or saddles. RPBE has no dispersion term, so can put a state that dispersion binds, as it does a large adsorbed molecule, far too high. Short launches in RPBE start each run, seed its spins, and print the charges of r²SCAN+rVV10's orbitals, which they then hold still. Their energies and forces, of which VASP can warn, aren't used.", "search": "Paths were searched with the potential PET-MAD (PET-MAD-S 1.6, learned from r²SCAN without spin), with D3(BJ) added. From 2 choices of reacting atoms it relaxed 192 poses with the bonds half made, tried to climb from 4 of them to saddles, and drove the bonds from 20 other starts, and found 24 paths, repeats included. A second learned potential made 119 further searches for saddles and relaxed 200 poses of the adsorbed gas. The path that is given began as the second potential's proposal. 6 of the lowest paths were then tried in DFT. The record gives one that runs downhill from the gas if there is one, and otherwise the lowest, preferring those without side reactions. Each saddle has a negative curvature in DFT, and was followed down on both sides. A lower path, or another reaction altogether, may exist. Any barrier between the gas and the path's start wasn't searched for in DFT.", "clusters": "A value “on a cluster” is the slab's in HSE06-D3(BJ), plus the named method's less HSE06-D3(BJ)'s on H10BBr3Si4, which is cut from each structure around the reacting atoms, with H on its 8 cut bonds. A gas is its own cluster. Those runs are PySCF's, all-electron and scalar-relativistic (X2C), with density fitting and no counterpoise correction. The functionals are in x2c-TZVPPall with added diffuse functions, and the VV10 and rVV10 terms are evaluated on densities that were converged without them. CCSD(T) is on restricted Hartree–Fock orbitals in x2c-TZVPPall, with a frozen core, and without the empty natural orbitals that MP2 and HSE06 hardly fill. MP2 adds those orbitals and the step to x2c-QZVPPall with diffuse functions, without extrapolating. Whatever the cluster leaves out, such as most of a molecule's binding by dispersion, stays the hybrid's. As a test of the cut, the change from r²SCAN+rVV10 to HSE06-D3(BJ) in the barrier differs by 0.04 eV between cluster and slab, or 4% of that value. In six other cases, ωB97M-V's values on a cluster lay a mean 0.07 eV (6%) from its values on the whole slab in our DFT code, mostly binding more, and 0.19 eV (25%) for one adsorption.", "zero_point_terms": "They are harmonic, from the vibrations of 10 atoms at and around the reacting bonds, with all the others held. Each is for r²SCAN+rVV10's own states, and needn't suit a method whose value is between others. DFT's are from central differences of 0.03 Å, which soften the turning of an X–H, so that a free H₂'s or HF's reads up to about 200i cm⁻¹. "}, "known_errors": ["This sort of step hasn't been checked against measurements. Where 17 of our saddles' energies from the gas were set against experiments, mostly for small molecules on silicon and metals, r²SCAN+rVV10 was off by 0.38 eV on average (70% of their mean size), and too low in 16. On the same structures the error was 0.30 eV (55%) in rev-vdW-DF2, 0.28 eV (51%) in RPBE. These checks, and any counts of repeated searches, are from calculations in our DFT code, another code. On our DFT code's structures for 81 cases, VASP's barriers and energies differed from that code's by a mean 0.016 eV in r²SCAN+rVV10 (1.4% of their mean size), by 0.009 eV or less in HSE06-D3(BJ) and RPBE (under 1%), and by 0.031 eV in rev-vdW-DF2 (3%). In the 38 quickest of 64 cases that were repeated whole, r²SCAN+rVV10's values differed by a median 0.013 eV (1%). But three of those searches ended with another path or site, and had values up to fourfold, or 1.5 eV, apart.", "In 97 random steps of this kind, searched with one potential, a second search with twice the tries found a path more than 0.1 eV lower, or one with no barrier, in 16, where barriers averaged 0.9 eV. Three slower ones hadn't ended, and neither search can find a mechanism that wasn't among its routes.", "In our DFT code, a finer k-mesh moved barriers and reaction energies by under 0.01 eV on average (under 1%), and by 0.17 eV at most.", "Energies are electronic ones, extrapolated to no smearing, with no zero-point, thermal or entropy terms and no spin–orbit coupling. They hold for this slab and coverage, and the slab's size wasn't varied for this case."], "reacting_bonds": {"site_and_mechanism": "at a SiH bonded to three Si, with that group's own hydrogen", "bonds_to_form": ["H79–Br83", "B81–Si55"], "bonds_to_break": ["Si55–H79"], "bonds_free_to_break_or_stay": ["B81–Br83"]}, "outcome": "One saddle was found on the path.", "values": [{"quantity": "barrier", "definition": "The energy of the saddle less that of the adsorbed complex. The path itself starts 0.05 eV above the latter, and no barrier between those two was calculated.", "eV": {"r²SCAN+rVV10": 1.14, "CCSD(T) on a cluster": 1.4, "HSE06-D3(BJ)": 1.13, "rev-vdW-DF2": 1.03, "RPBE": 1.5, "ωB97M-V on a cluster": 1.45}, "agreement": "The slab's 3 methods with dispersion span 0.11 eV, or 10% of r²SCAN+rVV10's value.", "zero_point_term_to_add_eV": {"r²SCAN+rVV10": -0.07}}, {"quantity": "saddle's energy from the gas", "definition": "The energy of the saddle less that of the reactants apart. It's negative where the saddle lies below the gas's level.", "eV": {"r²SCAN+rVV10": 0.81, "CCSD(T) on a cluster": 0.95, "HSE06-D3(BJ)": 0.64, "rev-vdW-DF2": 0.67, "RPBE": 1.72, "ωB97M-V on a cluster": 1.0}, "agreement": "The slab's 3 methods with dispersion agree on the sign, and span 0.17 eV, or 21% of r²SCAN+rVV10's value. RPBE, without dispersion, has the same sign as r²SCAN+rVV10.", "zero_point_term_to_add_eV": {"r²SCAN+rVV10": -0.06}}, {"quantity": "reverse barrier", "definition": "The energy of the saddle less that of the path's end.", "eV": {"r²SCAN+rVV10": 0.62, "CCSD(T) on a cluster": 0.91, "HSE06-D3(BJ)": 0.67, "rev-vdW-DF2": 0.54, "RPBE": 0.81, "ωB97M-V on a cluster": 0.92}, "agreement": "The slab's 3 methods with dispersion span 0.13 eV, or 21% of r²SCAN+rVV10's value.", "zero_point_term_to_add_eV": {"r²SCAN+rVV10": -0.02}}, {"quantity": "largest rise", "definition": "Each method's own largest rise from one state to a later one, between the reactants and the products, among the states that it calculated. In r²SCAN+rVV10 it's from the adsorbed complex to the saddle.", "eV": {"r²SCAN+rVV10": 1.14, "CCSD(T) on a cluster": 1.4, "HSE06-D3(BJ)": 1.13, "rev-vdW-DF2": 1.03, "RPBE": 1.72, "ωB97M-V on a cluster": 1.45}, "agreement": "The slab's 3 methods with dispersion span 0.11 eV, or 10% of r²SCAN+rVV10's value.", "zero_point_term_to_add_eV": {"r²SCAN+rVV10": -0.07}}, {"quantity": "adsorption energy", "definition": "The energy of the adsorbed complex less that of the reactants apart. It's negative where the gas binds, before it reacts. Only places near the reacting sites were searched.", "eV": {"r²SCAN+rVV10": -0.32, "CCSD(T) on a cluster": -0.45, "HSE06-D3(BJ)": -0.49, "rev-vdW-DF2": -0.36, "RPBE": 0.22, "ωB97M-V on a cluster": -0.45}, "agreement": "The slab's 3 methods with dispersion agree on the sign, and span 0.17 eV, or 53% of r²SCAN+rVV10's value. RPBE, without dispersion, has the opposite sign to r²SCAN+rVV10.", "zero_point_term_to_add_eV": {"r²SCAN+rVV10": 0.01}}, {"quantity": "reaction energy", "definition": "The energy of the products apart less that of the reactants apart. It's negative where the step releases energy. The surface after was relaxed from this path's end, and may not be in its lowest form.", "eV": {"r²SCAN+rVV10": 0.37, "CCSD(T) on a cluster": 0.24, "HSE06-D3(BJ)": 0.2, "rev-vdW-DF2": 0.3, "RPBE": 0.74, "ωB97M-V on a cluster": 0.29}, "agreement": "The slab's 3 methods with dispersion agree on the sign, and span 0.17 eV, or 46% of r²SCAN+rVV10's value. RPBE, without dispersion, has the same sign as r²SCAN+rVV10.", "zero_point_term_to_add_eV": {"r²SCAN+rVV10": -0.05}}, {"quantity": "reaction energy before anything leaves", "definition": "The energy of the path's end less that of the reactants apart.", "eV": {"r²SCAN+rVV10": 0.2, "CCSD(T) on a cluster": 0.04, "HSE06-D3(BJ)": -0.03, "rev-vdW-DF2": 0.13, "RPBE": 0.91, "ωB97M-V on a cluster": 0.08}, "agreement": "The slab's 3 methods with dispersion lie on both sides of zero, and span 0.23 eV, or 115% of r²SCAN+rVV10's value. RPBE, without dispersion, has the same sign as r²SCAN+rVV10.", "zero_point_term_to_add_eV": {"r²SCAN+rVV10": -0.04}}, {"quantity": "desorption energy of what leaves", "definition": "The energy of the products apart less that of the path's end. It includes the surface's relaxation afterwards, and no barrier to it was searched for.", "eV": {"r²SCAN+rVV10": 0.17, "CCSD(T) on a cluster": 0.2, "HSE06-D3(BJ)": 0.22, "rev-vdW-DF2": 0.18, "RPBE": -0.17, "ωB97M-V on a cluster": 0.21}, "agreement": "The slab's 3 methods with dispersion agree on the sign, and span 0.05 eV, or 29% of r²SCAN+rVV10's value. RPBE, without dispersion, has the opposite sign to r²SCAN+rVV10.", "zero_point_term_to_add_eV": {"r²SCAN+rVV10": -0.01}}], "rate_constants": {"about": "log₁₀ of rates in s⁻¹ over one saddle at one site, by harmonic transition-state theory. Each takes its method's energies, and r²SCAN+rVV10's quantum vibrations of the atoms that the zero-point terms cover, with those under 50 cm⁻¹ raised to that. The spread is that of the methods with dispersion. It isn't the whole error, since tunnelling, other paths, anharmonic motion and the other atoms' entropy are left out. None is given where a barrier is too low for the theory, or from a molecule that the method binds by under 3kT. They haven't been checked against measurements, and aren't rates of growth or etching.", "tables": [{"of": "From the gas over the saddle. It's for a free site and an ideal gas at 1 Torr, and holds while adsorbed molecules mostly desorb again. None is given where they would mostly fill the site.", "rates": [{"celsius": 100, "log10_per_second": {"r²SCAN+rVV10": -9.8, "CCSD(T) on a cluster": -11.6, "HSE06-D3(BJ)": -7.4, "rev-vdW-DF2": -7.8, "RPBE": -22.0, "ωB97M-V on a cluster": -12.3}, "spread_in_decades": 4.9}, {"celsius": 200, "log10_per_second": {"r²SCAN+rVV10": -7.4, "CCSD(T) on a cluster": -8.9, "HSE06-D3(BJ)": -5.5, "rev-vdW-DF2": -5.9, "RPBE": -17.0, "ωB97M-V on a cluster": -9.4}, "spread_in_decades": 3.9}, {"celsius": 300, "log10_per_second": {"r²SCAN+rVV10": -5.8, "CCSD(T) on a cluster": -7.0, "HSE06-D3(BJ)": -4.3, "rev-vdW-DF2": -4.6, "RPBE": -13.8, "ωB97M-V on a cluster": -7.4}, "spread_in_decades": 3.1}, {"celsius": 400, "log10_per_second": {"r²SCAN+rVV10": -4.7, "CCSD(T) on a cluster": -5.7, "HSE06-D3(BJ)": -3.4, "rev-vdW-DF2": -3.6, "RPBE": -11.4, "ωB97M-V on a cluster": -6.1}, "spread_in_decades": 2.7}]}, {"of": "From the adsorbed complex over the saddle. The molecule can desorb instead, so this doesn't rank gases by how readily they react.", "rates": [{"celsius": 100, "log10_per_second": {"r²SCAN+rVV10": -1.8, "CCSD(T) on a cluster": -5.3, "HSE06-D3(BJ)": -1.6, "rev-vdW-DF2": -0.3, "RPBE": null, "ωB97M-V on a cluster": -6.0}, "spread_in_decades": 5.7}, {"celsius": 200, "log10_per_second": {"r²SCAN+rVV10": 1.3, "CCSD(T) on a cluster": -1.5, "HSE06-D3(BJ)": 1.4, "rev-vdW-DF2": 2.4, "RPBE": null, "ωB97M-V on a cluster": -2.0}, "spread_in_decades": 4.4}, {"celsius": 300, "log10_per_second": {"r²SCAN+rVV10": 3.3, "CCSD(T) on a cluster": 1.0, "HSE06-D3(BJ)": 3.4, "rev-vdW-DF2": 4.3, "RPBE": null, "ωB97M-V on a cluster": 0.6}, "spread_in_decades": 3.7}, {"celsius": 400, "log10_per_second": {"r²SCAN+rVV10": 4.8, "CCSD(T) on a cluster": 2.8, "HSE06-D3(BJ)": 4.8, "rev-vdW-DF2": 5.5, "RPBE": null, "ωB97M-V on a cluster": 2.4}, "spread_in_decades": 3.1}]}, {"of": "Backwards from the path's end over the saddle. The molecule can desorb instead, so this doesn't rank gases by how readily they react.", "rates": [{"celsius": 100, "log10_per_second": {"r²SCAN+rVV10": 3.1, "CCSD(T) on a cluster": -0.8, "HSE06-D3(BJ)": 2.4, "rev-vdW-DF2": 4.1, "RPBE": null, "ωB97M-V on a cluster": -1.0}, "spread_in_decades": 5.1}, {"celsius": 200, "log10_per_second": {"r²SCAN+rVV10": 4.7, "CCSD(T) on a cluster": 1.6, "HSE06-D3(BJ)": 4.2, "rev-vdW-DF2": 5.5, "RPBE": null, "ωB97M-V on a cluster": 1.5}, "spread_in_decades": 4.0}, {"celsius": 300, "log10_per_second": {"r²SCAN+rVV10": 5.7, "CCSD(T) on a cluster": 3.2, "HSE06-D3(BJ)": 5.3, "rev-vdW-DF2": 6.4, "RPBE": null, "ωB97M-V on a cluster": 3.1}, "spread_in_decades": 3.3}, {"celsius": 400, "log10_per_second": {"r²SCAN+rVV10": null, "CCSD(T) on a cluster": 4.3, "HSE06-D3(BJ)": 6.1, "rev-vdW-DF2": null, "RPBE": null, "ωB97M-V on a cluster": 4.2}}]}]}, "notes": ["A separate search over sites and conformers found no product of this equation alone that lies more than 0.05 eV below this path's.", "HSE06-D3(BJ)'s exact exchange is on VASP's coarser grid (PRECFOCK = Fast). "], "states": {"about": "All of these are r²SCAN+rVV10's, unless a key names another method. An atom's number is its place in the cell, and a bonded neighbour is any atom within about 1.3 times the sum of the covalent radii, which at a saddle can be a mere contact. Energies count from the surface before the step, with any arriving gas far away. An imaginary wavenumber is from DFT's curvature along a direction that the optimiser's model gave, so its size is roughly a lower limit. Stiff vibrations are the harmonic ones above 1300 cm⁻¹, of the atoms around the reacting bonds alone. A slab's gap and edges are those of the whole thin slab at its k-points, surface states and underside included, so they aren't the material's own. Those points omit Γ, so they can overstate even the slab's gap, and serve only to compare states. Where a molecule has no bound empty level, its LUMO is a state of its box. The dipole is the whole cell's, and is positive where its positive end is on top. Bader's charges are left out where their basins were doubtful, and on a slab with covalent bonds between like atoms, where their signs can mislead. Hirshfeld's are on another scale, and are usually several times smaller. ", "in_order": [{"state": "the surface before the step", "is": "a minimum", "lengths_Å": {"Si55–H79": 1.49}, "stiff_vibrations_per_cm": [2152, 2159], "bonded_neighbours_Å": {"Si55": "H79 1.49, Si47 2.35, Si42 2.35, Si54 2.41", "H79": "Si55 1.49"}, "hirshfeld_charges_e": {"Si55": 0.07, "H79": -0.07}, "gap_eV": {"r²SCAN+rVV10": 1.69, "HSE06-D3(BJ)": 2.12}, "band_edges_from_the_vacuum_eV": {"r²SCAN+rVV10": {"highest_filled": -5.26, "lowest_empty": -3.56}, "HSE06-D3(BJ)": {"highest_filled": -5.49, "lowest_empty": -3.37}}, "dipole_e_Å": 0.04}, {"state": "the arriving gas", "is": "a molecule of BBr₃", "lengths_Å": {"B81–Br83": 1.9}, "bonded_neighbours_Å": {"B81": "Br84 1.90, Br82 1.90, Br83 1.90", "Br83": "B81 1.90"}, "hirshfeld_charges_e": {"B81": 0.1, "Br83": -0.03}, "homo_lumo_gap_eV": {"r²SCAN+rVV10": 4.67, "HSE06-D3(BJ)": 5.42}}, {"state": "the adsorbed complex", "is": "a minimum off the path, the lowest that was found with the gas whole, which may lie at another site", "energy_eV": -0.32, "lengths_Å": {"B81–Br83": 1.9, "B81–H79": 2.56, "Br84–H76": 3.12}, "stiff_vibrations_per_cm": [2154, 2177], "bonded_neighbours_Å": {"H76": "Si52 1.49", "H79": "Si55 1.49", "B81": "Br82 1.90, Br84 1.90, Br83 1.90", "Br83": "B81 1.90", "Br84": "B81 1.90"}, "hirshfeld_charges_e": {"H76": -0.09, "H79": -0.09, "B81": 0.11, "Br83": 0.01, "Br84": 0.01}, "gap_eV": {"r²SCAN+rVV10": 1.69, "HSE06-D3(BJ)": 2.12}, "dipole_e_Å": 0.04}, {"state": "the path's start", "is": "a minimum", "energy_eV": -0.27, "lengths_Å": {"H79–Br83": 2.57, "B81–Si55": 2.95, "Si55–H79": 1.57, "B81–Br83": 1.95}, "other_bonds_since_the_reactants": "H79–B81 formed"}, {"state": "the saddle", "is": "a saddle", "energy_eV": 0.81, "lengths_Å": {"H79–Br83": 1.71, "B81–Si55": 2.14, "Si55–H79": 1.95, "B81–Br83": 2.54}, "angles_deg": {"Si55–H79–Br83": 174, "B81–Br83–H79": 32, "H79–Si55–B81": 40, "Br83–B81–Si55": 102}, "imaginary_wavenumber_per_cm": 483, "stiff_vibrations_per_cm": [1353, 2183], "bonded_neighbours_Å": {"Si55": "B81 2.14, Si42 2.37, Si47 2.37, Si54 2.40", "H79": "B81 1.42, Br83 1.71", "B81": "H79 1.42, Br84 1.93, Br82 1.93, Si55 2.14", "Br83": "H79 1.71"}, "hirshfeld_charges_e": {"Si55": 0.05, "H79": 0.0, "B81": 0.03, "Br83": -0.08}, "gap_eV": {"r²SCAN+rVV10": 1.66, "HSE06-D3(BJ)": 2.09}, "dipole_e_Å": -0.27}, {"state": "the path's end", "is": "a minimum", "energy_eV": 0.2, "lengths_Å": {"H79–Br83": 1.42, "B81–Si55": 2.0, "Si55–H79": 4.07, "B81–Br83": 3.65}, "stiff_vibrations_per_cm": [2122, 2604], "bonded_neighbours_Å": {"Si55": "B81 2.00, Si47 2.35, Si42 2.38, Si54 2.41", "H79": "Br83 1.42", "B81": "Br82 1.91, Br84 1.91, Si55 2.00", "Br83": "H79 1.42"}, "hirshfeld_charges_e": {"Si55": 0.01, "H79": 0.07, "B81": 0.03, "Br83": -0.03}, "gap_eV": {"r²SCAN+rVV10": 1.69, "HSE06-D3(BJ)": 2.12}, "dipole_e_Å": -0.05}, {"state": "the surface after the step", "is": "a minimum", "lengths_Å": {"B81–Si55": 2.0}, "stiff_vibrations_per_cm": [2160], "bonded_neighbours_Å": {"Si55": "B81 2.00, Si47 2.35, Si42 2.37, Si54 2.41", "B81": "Br84 1.91, Br82 1.91, Si55 2.00"}, "hirshfeld_charges_e": {"Si55": 0.01, "B81": 0.04}, "gap_eV": {"r²SCAN+rVV10": 1.69, "HSE06-D3(BJ)": 2.12}, "band_edges_from_the_vacuum_eV": {"r²SCAN+rVV10": {"highest_filled": -5.37, "lowest_empty": -3.68}, "HSE06-D3(BJ)": {"highest_filled": -5.61, "lowest_empty": -3.49}}, "dipole_e_Å": -0.03}, {"state": "the leaving gas", "is": "a molecule of HBr", "lengths_Å": {"H79–Br83": 1.42}, "stiff_vibrations_per_cm": [2649], "bonded_neighbours_Å": {"H79": "Br83 1.42", "Br83": "H79 1.42"}, "hirshfeld_charges_e": {"H79": 0.09, "Br83": -0.09}, "homo_lumo_gap_eV": {"r²SCAN+rVV10": 6.78, "HSE06-D3(BJ)": 7.31}}]}, "structures": {"about": "Positions in Å of the reacting groups and the atoms that hold them, with the vacuum along +z. The slab is periodic in its plane, so two bonded atoms may be printed a cell apart. The minima and saddles are r²SCAN+rVV10's.", "the path's start": "Si42 6.83 9.41 13.73; Si47 9.60 12.18 13.71; Si54 10.41 8.62 14.93; Si55 8.71 10.31 14.80; H79 8.34 10.72 16.27; B81 7.69 10.59 17.55; Br82 5.81 10.96 17.10; Br83 8.65 12.02 18.47; Br84 8.08 8.75 18.08", "the saddle": "Si42 6.85 9.40 13.73; Si47 9.58 12.16 13.77; Si54 10.43 8.62 14.93; Si55 8.70 10.28 14.93; H79 8.91 11.18 16.65; B81 7.80 10.32 16.87; Br82 6.05 11.12 16.90; Br83 9.26 11.99 18.11; Br84 8.09 8.68 17.85", "the path's end": "Si42 6.87 9.43 13.73; Si47 9.60 12.16 13.72; Si54 10.37 8.64 14.93; Si55 8.68 10.37 14.95; H79 11.03 9.47 18.15; B81 8.09 10.83 16.79; Br82 7.85 12.65 17.31; Br83 11.29 10.81 18.55; Br84 7.66 9.45 18.05"}, "run_times": ["search for the step's paths with the learned potential PET-MAD and D3(BJ) (84 atoms): 925 s on 16 vCPUs (AMD EPYC).", "first guesses at the step's saddles with the learned potential PET-MAD and D3(BJ) (84 atoms): 174 s on 16 vCPUs (AMD EPYC).", "searches for saddles and their ends with a learned potential, and not DFT, 3 runs (84 atoms): 2 to 73 s each on one shared H100.", "relaxations with a learned potential, and not DFT, 2 runs (82 to 84 atoms): 8 to 21 s each on one shared H100.", "checks of the proposed structures with the learned potential PET-MAD and D3(BJ), 2 runs (84 atoms): 26 to 119 s each on 8 vCPUs (AMD EPYC).", "search for the lowest product with the learned potential PET-MAD and D3(BJ) (84 atoms): 148 s on 16 vCPUs (AMD EPYC).", "single points of a molecule or a capped cluster in HSE06-D3(BJ), ωB97M-V, r²SCAN+rVV10, in a triple-zeta basis, in PySCF, 4 runs (2 to 16 atoms): 10 to 146 s each on 8 vCPUs (Intel Xeon).", "CCSD(T) of a molecule or a capped cluster in a triple-zeta basis, with MP2 in a quadruple-zeta one, in PySCF, 3 runs (2 to 14 atoms): 7 to 109 s each on 8 vCPUs (AMD EPYC, Intel Xeon).", "single points of a molecule or a capped cluster in HSE06-D3(BJ), ωB97M-V, r²SCAN+rVV10, in a triple-zeta basis, in PySCF, 3 runs (18 atoms): 133 to 152 s each on 16 vCPUs (Intel Xeon).", "CCSD(T) of a molecule or a capped cluster in a triple-zeta basis, with MP2 in a quadruple-zeta one, in PySCF, 4 runs (16 to 18 atoms): 576 to 3,227 s each on 16 vCPUs (AMD EPYC, Intel Xeon)."]}